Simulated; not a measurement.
{"formula": "SrPaCl6", "space_group": "R-3", "property": "refractive index and optical absorption", "method": {"name": "r²SCAN+rVV10 by independent particles, moved to HSE06's gap, without excitons, local fields, phonons or spin–orbit coupling", "program": "dft", "known_error": "We have no test on magnets, and in our tests on 54 other crystals with direct gaps over 1.2 eV, it missed the refractive index measured below the gap by 3% on average."}, "notes": ["Spin–orbit coupling, which is left out, splits a partly filled f shell, and may change the gap and this spectrum markedly.", "The onsets share the error of HSE06's gap. We have no test on such magnets, and in our tests on four magnetic dioxides of actinides HSE06 missed the measured gap by 0.3 eV on average.", "Coordinates of k are in the reciprocal axes of the conventional cell.", "The remaining notes are on the crystal's structure and ground state.", "Few compounds of Pa have been made, so a missing competing phase is likelier than usual.", "A partly filled 5f shell has several states in r²SCAN, and a calculation can end in one that is up to 0.1 eV per atom above the lowest, with another gap and another ranking of the magnetic orders.", "r²SCAN puts the filled 5f levels of protactinium too high and the empty ones too low, so the real gap may be much wider than r²SCAN's, as it was by 1.5 to 2 eV in our tests of three dioxides.", "With spin–orbit coupling a gap in r²SCAN+rVV10 is usually too narrow, so it needn't be nearer the real one than the gap without.", "r²SCAN+rVV10 can choose the wrong magnetic order, or give one to a crystal that really has none."], "caution": "Some of these results are doubtful; see the notes after them.", "structure": {"cell": {"a": 6.671, "c": 19.072}, "sites": [["Sr", "3a", 0, 0, 0], ["Pa", "3b", 0, 0, 0.5], ["Cl", "18f", -0.0242, 0.3119, 0.5802]], "relaxed_in": "r²SCAN+rVV10", "starting_structure": "a calculated one from the Alexandria database"}, "values": {"refractive_index_at_long_wavelengths": 1.7, "electronic_permittivity": 2.87, "refractive_index_at_589_nm": 1.72, "birefringence_at_long_wavelengths": 0.002, "birefringence_at_589_nm": 0.003, "abbe_number": 45, "onset_of_direct_absorption_at_1_per_μm_eV": 4.76, "onset_above_band_gap_eV": 1.39, "onset_of_direct_absorption_at_10_per_μm_eV": 6.56, "direct_absorption_at_589_nm_per_μm": 0, "efficiency_of_an_ideal_solar_cell_0.5_μm_thick_by_direct_absorption_percent": 0.3}, "ground_state": {"method": "r²SCAN+rVV10", "program": "dft", "energy_above_hull_meV_per_atom": 40, "magnetic_order": "ferromagnetic", "kind_of_order_is_decided_in_this_method": false}, "notes_on_the_results": {"notes": ["Every transition is moved up by 2.10 eV, which makes the least direct gap 3.38 eV, as in HSE06. That is also its band gap.", "The transition across r²SCAN+rVV10's least direct gap, at the zone-boundary point k = (0.5, 0, 0.5), is forbidden or nearly so: its Kane energy 2|p|²/m is under 0.01 eV. No transition at that point up to 3.0 eV higher has a mean Kane energy of 1 eV.", "Direct absorption that is under 1 per μm, but can still matter in a thick piece, begins at the least direct gap of 3.38 eV.", "Some polarisation reaches 1 per μm at 4.74 eV, and at 4.86 eV all of them do, a spread of 0.12 eV. By axis, it is first reached at 4.74 eV across c and 4.86 eV along c.", "Up to 10 eV, the mean ε₂, smoothed by 0.1 eV, has peaks of 0.39 at 5.0 eV, 2.1 at 7.0 eV and 4.9 at 8.7 eV.", "The shift exceeds the gap that it corrects, so the strength of the absorption near the edge is uncertain. Where that absorption is strong, the index is uncertain too, even at long wavelengths. In a magnet one shift for all transitions is crude, and those within an ion's own shell, which colour many such crystals, are missing. With Pa, spin–orbit coupling could lower the edge by anything from almost nothing to about 1.2 eV, and no value from this spectrum is corrected for that. If p, d or f levels of Pa form a band edge, spin–orbit coupling mixes them, which can brighten a weak or forbidden transition, though not one that parity forbids, and can shrink the spread between polarisations. r²SCAN+rVV10 misplaces the f levels of Pa, so the transitions from or to them are unreliable.", "The remaining notes are on the crystal's structure and ground state.", "The ground state's moments on protactinium are the spins alone, without the orbital moments that spin–orbit coupling brings. The real moments on protactinium, and their order, may be quite different, or they may vanish.", "The magnetic order is undecided, since the lowest states are too close to rank with confidence."]}, "run_times": {"this_property": ["HSE06 single point with band energies, 2 runs (8 atoms, 3×3×3 k-mesh, bands at 3 k-points, spin-polarised): 64 s to 1.8 min each on 16 vCPUs (AMD EPYC).", "PBEsol+U single point, 2 runs (8 atoms, 16 k-points, spin-polarised): 6 to 8 s each on 4 vCPUs (Intel Xeon 6975P-C).", "PBEsol+U search for the lowest filling of the orbitals (8 atoms, 16 k-points, spin-polarised, light settings): 55 s on 4 vCPUs (Intel Xeon Platinum 8259CL).", "r²SCAN+rVV10 single point with independent-particle optics, 2 runs (8 atoms, 196 k-points, spin-polarised): 39 s (1 k-point for the optics, 31 empty bands) and 2.2 min (61 empty bands, k·p interpolation between the k-points) on 16 vCPUs (Intel Xeon).", "Together these used 95 vCPU-minutes."]}}